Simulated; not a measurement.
{"material": "amorphous SiO₂/largely crystalline HfO₂ with an oxide layer of 50% Ba and 50% Mg", "family": "dipole layers between amorphous silica and largely crystalline hafnia", "design": {"dopant": "Ba", "codopant": "Mg", "share": 50}, "added_cations_1e14_per_cm2": {"Ba": 3.63, "Mg": 3.63}, "method": "Learned potentials made this structure. NEP89 quenched the two films, and PET-MAD relaxed them, and then, with every mass set to 25 u, melted the middle of the stack at 5000 K, held it at 3200 K for 4.5 ps, cooled it to 1400 K in 9 ps and then to 100 K, and relaxed it. r²SCAN at 500 eV (PAW, Γ point, dipole correction) then relaxed it for up to 12 steps, towards 0.12 eV/Å. Atoms tagged 0 stayed where the potentials put them, and those tagged 2 moved as one body. The undoped stacks' and crystalline oxides' values were calculated beforehand in the DFT code, with the same PAW files. A threshold shift is the vacuum step of a blank, which is the same stack with a layer of HfO₂, less this stack's.", "check_against_measurements": "This method missed its check: for six elements, differences between mean shifts were 0.32 V off, where 0.25 was allowed and predicting no change gives 0.44. That supports a large change's direction, and not its size. The other quantities are unchecked. No measured shift was compared for Ba.", "limits": "There is no silicon channel, gate metal or fixed charge, and the layer was put at the interface by hand. The potentials have no explicit long-range electrostatics. PET-MAD's energies favour large dipoles more than r²SCAN's do, so it probably exaggerates differences between layers. The slab's free faces can set its gap. The melt's height is fixed by an assumed volume for each oxide, which the added thickness mostly repeats.", "note": "This is one small glass. Its step scatters from glass to glass by 0.6 to 1.2 V, depending on the layer, so only the mean of many is a prediction. A state's shares are as the DFT code divides it among the atoms, and another division would give other shares.", "zero_of_the_shifts": "The blank only adds HfO₂ to HfO₂, which should shift nothing, yet its vacuum step lies 0.26 ± 0.05 V from that of the stack with no layer, for an unknown cause. So the zero of these shifts is unsure by about that much, and those from the blank were mostly more negative than the measured ones.", "threshold_shift_of_all_cells_V": {"mean": -0.983, "standard_error": 0.074, "cells": 128, "mean_from_the_stack_with_no_layer": -0.718}, "r2SCAN": {"vacuum_step_hafnia_less_silica_eV": -0.159, "slab_gap_eV": 3.853, "highest_filled_state_shares": {"Si": 0.01, "O": 0.95, "Hf": 0.03, "Mg": 0.0, "Ba": 0.0}, "lowest_empty_state_shares": {"Si": 0.12, "O": 0.59, "Hf": 0.01, "Mg": 0.18, "Ba": 0.1}, "threshold_shift_V": -2.243, "largest_force_left_eV_per_angstrom": 0.11, "dopants": {"Ba": {"effective_coordination_number": 5.78, "oxygen_bond_angstrom": 2.794, "share_of_its_oxygens_on_Si": 0.73, "share_of_its_oxygens_on_Hf": 0.46}, "Mg": {"effective_coordination_number": 4.54, "oxygen_bond_angstrom": 2.039, "share_of_its_oxygens_on_Si": 0.38, "share_of_its_oxygens_on_Hf": 0.62}}, "Si_O_Si_bridges": 39, "oxygens_on_one_Si": 18, "O_O_bonds": 0}, "structure_from_the_learned_potentials": {"cell_angstrom": [10.5, 10.5, 29.0], "elements": "Si O O O O O Si Si Si O O Si O O O O Si O Si O O Si Si O O O Si O O Si O O Si Si O Si O Si O O Si Si Si O O O O O Si O O O O O O O O O Si O O O Si O Si O Si O O O Si O Hf Hf Hf O O O O O O O O O O O O Hf Hf Hf O O Hf Hf Hf O Hf Hf O Hf Hf O O O O O Hf O O O Hf Hf O Hf O O O Hf O Hf O O O O O O O O Hf O O O O O O Hf Hf Hf O Hf O O O O Mg Ba Mg O O Ba Mg O O Mg O O Ba O Ba O", "tags": "1110001011101001010110000001010001111000110010010101001010110110100101012222112221122111111211222121212111221111211122122111122222122121222111221111111111111111", "positions_angstrom": [[8.409, 6.723, 13.639], [6.272, 4.979, 16.351], [5.712, 8.998, 10.228], [1.648, 9.165, 5.678], [3.771, 7.743, 5.3], [7.476, 1.032, 5.941], [4.012, 1.268, 15.441], [8.667, 5.42, 8.354], [9.708, 5.334, 17.906], [2.478, 8.636, 13.857], [6.354, 4.202, 13.584], [5.131, 8.196, 6.087], [1.536, 0.417, 12.58], [7.151, 5.95, 8.234], [3.136, 3.356, 7.243], [6.988, 6.541, 14.437], [9.757, 3.975, 6.331], [9.209, 5.369, 13.368], [4.71, 3.02, 7.215], [3.941, 0.451, 9.296], [2.13, 4.308, 9.379], [0.182, 9.459, 6.294], [2.316, 7.725, 5.996], [6.136, 0.165, 7.963], [9.752, 8.157, 5.956], [8.655, 4.036, 7.52], [6.038, 0.501, 6.403], [7.445, 9.974, 14.024], [9.465, 2.635, 5.526], [2.605, 4.025, 10.921], [4.958, 1.707, 6.277], [1.26, 6.576, 5.577], [10.224, 6.617, 6.141], [4.467, 8.366, 11.12], [5.521, 0.891, 16.092], [4.496, 1.854, 9.949], [8.121, 5.471, 18.431], [5.891, 5.716, 7.245], [1.317, 1.88, 8.544], [0.708, 3.971, 7.048], [5.488, 10.354, 9.403], [6.011, 5.22, 14.805], [0.189, 0.71, 8.703], [9.818, 6.382, 7.713], [9.825, 2.089, 12.544], [0.458, 9.828, 7.87], [9.933, 0.17, 5.578], [5.922, 1.13, 10.445], [9.016, 1.282, 6.294], [3.453, 5.162, 11.624], [6.062, 6.858, 6.071], [10.401, 0.653, 10.318], [9.345, 1.273, 7.915], [4.539, 5.926, 8.136], [3.553, 7.654, 9.96], [2.402, 7.455, 7.606], [8.034, 7.771, 12.407], [9.585, 5.311, 5.403], [0.033, 0.713, 12.022], [3.558, 2.655, 10.932], [4.741, 8.423, 7.658], [4.807, 7.332, 12.287], [2.835, 10.022, 13.09], [5.104, 2.772, 8.759], [8.535, 9.089, 13.296], [5.697, 9.625, 5.58], [1.774, 3.389, 8.114], [8.914, 5.004, 9.866], [5.662, 4.224, 6.645], [4.445, 5.666, 14.448], [3.788, 7.325, 8.413], [9.64, 9.94, 12.493], [4.346, 4.471, 23.26], [7.846, 9.723, 23.279], [6.096, 1.806, 22.164], [7.846, 0.691, 21.886], [4.301, 4.915, 18.103], [9.52, 1.194, 16.4], [6.098, 8.429, 23.648], [4.347, 3.218, 21.676], [7.85, 8.472, 21.693], [6.078, 7.462, 19.964], [4.688, 10.206, 18.753], [6.094, 5.618, 23.693], [6.093, 0.372, 23.7], [2.881, 0.52, 16.362], [2.257, 9.382, 18.895], [2.616, 4.453, 15.469], [4.142, 8.43, 19.526], [6.09, 6.037, 18.127], [2.481, 6.32, 16.268], [4.346, 0.69, 21.878], [0.308, 4.104, 13.302], [1.034, 3.136, 19.589], [4.346, 9.725, 23.275], [0.846, 0.692, 21.879], [0.846, 4.472, 23.266], [7.933, 3.614, 19.584], [4.348, 8.47, 21.692], [2.788, 0.701, 18.359], [7.845, 4.47, 23.264], [3.666, 9.632, 11.741], [2.596, 0.375, 23.696], [1.084, 3.153, 14.828], [4.373, 7.371, 17.89], [2.685, 1.894, 20.072], [2.598, 7.06, 22.173], [9.593, 3.179, 23.639], [9.844, 9.36, 18.543], [7.504, 10.339, 18.818], [4.366, 3.539, 19.598], [2.54, 5.877, 18.226], [9.599, 8.431, 23.649], [7.992, 8.375, 19.33], [9.536, 1.996, 20.023], [9.973, 4.345, 19.24], [7.847, 5.946, 21.88], [9.595, 1.809, 22.168], [9.249, 7.975, 14.41], [9.598, 7.062, 22.174], [2.598, 5.619, 23.694], [2.579, 7.134, 19.966], [1.808, 4.007, 17.375], [9.476, 7.322, 20.128], [3.874, 2.854, 15.238], [2.597, 3.179, 23.631], [0.842, 3.218, 21.682], [9.597, 0.374, 23.7], [2.596, 1.808, 22.162], [7.846, 3.219, 21.679], [0.874, 1.602, 18.203], [9.596, 5.619, 23.694], [0.848, 5.943, 21.88], [9.702, 4.474, 16.564], [0.846, 8.469, 21.692], [6.044, 1.15, 18.235], [0.846, 9.726, 23.275], [6.097, 7.061, 22.172], [6.095, 3.177, 23.633], [9.343, 0.77, 18.3], [4.295, 2.201, 18.1], [7.713, 2.384, 18.006], [4.348, 5.944, 21.875], [2.596, 8.431, 23.646], [0.277, 2.792, 16.539], [8.277, 2.767, 10.276], [0.691, 8.24, 19.632], [0.363, 6.508, 17.998], [1.692, 5.425, 13.848], [0.833, 8.39, 16.04], [5.148, 5.358, 12.43], [2.505, 4.467, 19.848], [1.232, 3.667, 11.652], [3.056, 6.759, 13.345], [3.859, 0.433, 14.007], [6.162, 4.618, 19.688], [7.658, 2.006, 14.825], [7.175, 7.753, 17.604], [5.65, 8.682, 15.559], [6.077, 2.107, 20.037]]}, "structure_after_r2SCAN": {"cell_angstrom": [10.5, 10.5, 29.0], "elements": "Si O O O O O Si Si Si O O Si O O O O Si O Si O O Si Si O O O Si O O Si O O Si Si O Si O Si O O Si Si Si O O O O O Si O O O O O O O O O Si O O O Si O Si O Si O O O Si O Hf Hf Hf O O O O O O O O O O O O Hf Hf Hf O O Hf Hf Hf O Hf Hf O Hf Hf O O O O O Hf O O O Hf Hf O Hf O O O Hf O Hf O O O O O O O O Hf O O O O O O Hf Hf Hf O Hf O O O O Mg Ba Mg O O Ba Mg O O Mg O O Ba O Ba O", "tags": "1110001011101001010110000001010001111000110010010101001010110110100101012222112221122111111211222121212111221111211122122111122222122121222111221111111111111111", "positions_angstrom": [[8.189, 6.472, 13.48], [5.9, 4.561, 16.13], [5.627, 9.006, 10.232], [1.648, 9.165, 5.678], [3.771, 7.743, 5.3], [7.476, 1.032, 5.941], [3.668, 0.987, 15.338], [8.667, 5.42, 8.354], [9.216, 4.895, 17.626], [2.218, 8.38, 13.684], [6.054, 4.016, 13.325], [5.131, 8.196, 6.087], [1.274, 0.195, 12.547], [7.151, 5.95, 8.234], [3.136, 3.356, 7.243], [6.81, 6.248, 14.339], [9.757, 3.975, 6.331], [8.969, 5.115, 13.168], [4.71, 3.02, 7.215], [3.911, 0.482, 9.27], [2.071, 4.328, 9.364], [0.182, 9.459, 6.294], [2.316, 7.725, 5.996], [6.136, 0.165, 7.963], [9.752, 8.157, 5.956], [8.655, 4.036, 7.52], [6.038, 0.501, 6.403], [7.182, 9.726, 13.845], [9.465, 2.635, 5.526], [2.437, 3.976, 10.916], [4.958, 1.707, 6.277], [1.26, 6.576, 5.577], [10.224, 6.617, 6.141], [4.382, 8.335, 11.112], [5.141, 0.535, 15.993], [4.466, 1.871, 9.952], [7.643, 5.037, 18.176], [5.891, 5.716, 7.245], [1.317, 1.88, 8.544], [0.708, 3.971, 7.048], [5.446, 10.36, 9.399], [5.739, 4.969, 14.607], [0.189, 0.71, 8.703], [9.818, 6.382, 7.713], [9.583, 1.876, 12.462], [0.458, 9.828, 7.87], [9.933, 0.17, 5.578], [5.873, 1.127, 10.461], [9.016, 1.282, 6.294], [3.173, 5.182, 11.632], [6.062, 6.858, 6.071], [10.315, 0.576, 10.27], [9.345, 1.273, 7.915], [4.539, 5.926, 8.136], [3.524, 7.581, 9.949], [2.402, 7.455, 7.606], [7.78, 7.512, 12.252], [9.585, 5.311, 5.403], [-0.203, 0.5, 11.961], [3.542, 2.714, 10.912], [4.741, 8.423, 7.658], [4.729, 7.308, 12.271], [2.576, 9.794, 12.988], [5.104, 2.772, 8.759], [8.281, 8.848, 13.128], [5.697, 9.625, 5.58], [1.774, 3.389, 8.114], [8.924, 4.994, 9.856], [5.662, 4.224, 6.645], [4.224, 5.542, 14.292], [3.788, 7.325, 8.413], [9.38, 9.702, 12.294], [3.849, 4.082, 23.045], [7.349, 9.334, 23.063], [5.598, 1.417, 21.948], [7.349, 0.302, 21.671], [3.804, 4.553, 17.857], [9.146, 0.782, 16.178], [5.6, 8.04, 23.432], [3.85, 2.828, 21.46], [7.352, 8.083, 21.478], [5.602, 7.066, 19.749], [4.19, 9.857, 18.668], [5.596, 5.229, 23.478], [5.595, -0.017, 23.484], [2.455, 0.264, 16.171], [1.775, 8.955, 18.538], [2.284, 4.124, 15.35], [3.68, 8.029, 19.3], [5.619, 5.655, 17.891], [2.078, 6.001, 16.099], [3.849, 0.301, 21.663], [0.046, 3.824, 13.161], [0.546, 2.74, 19.402], [3.848, 9.336, 23.06], [0.348, 0.302, 21.664], [0.348, 4.083, 23.05], [7.444, 3.207, 19.359], [3.851, 8.081, 21.476], [2.326, 0.316, 18.176], [7.347, 4.081, 23.048], [3.453, 9.541, 11.638], [2.098, -0.014, 23.481], [0.802, 2.821, 14.647], [3.962, 7.028, 17.665], [2.198, 1.503, 19.865], [2.1, 6.671, 21.957], [9.095, 2.79, 23.423], [9.384, 8.981, 18.333], [7.044, 9.938, 18.614], [3.887, 3.18, 19.378], [2.02, 5.513, 18.034], [9.102, 8.042, 23.434], [7.519, 7.983, 19.118], [9.047, 1.597, 19.809], [9.492, 3.908, 18.956], [7.349, 5.557, 21.665], [9.098, 1.42, 21.952], [9.028, 7.736, 14.225], [9.1, 6.673, 21.958], [2.1, 5.23, 23.478], [2.085, 6.769, 19.748], [1.365, 3.646, 17.149], [9.0, 6.92, 19.902], [3.6, 2.573, 15.106], [2.1, 2.79, 23.416], [0.344, 2.829, 21.466], [9.1, -0.015, 23.485], [2.099, 1.419, 21.946], [7.348, 2.83, 21.463], [0.419, 1.215, 18.009], [9.098, 5.23, 23.478], [0.35, 5.554, 21.664], [9.215, 3.993, 16.297], [0.349, 8.08, 21.476], [5.583, 0.737, 18.087], [0.349, 9.336, 23.059], [5.599, 6.672, 21.956], [5.597, 2.788, 23.417], [8.887, 0.384, 18.075], [3.832, 1.826, 17.913], [7.251, 1.966, 17.774], [3.85, 5.555, 21.659], [2.099, 8.042, 23.43], [-0.076, 2.375, 16.311], [8.214, 2.754, 10.275], [0.203, 7.869, 19.43], [-0.13, 6.066, 17.729], [1.417, 5.118, 13.719], [0.536, 8.17, 15.927], [4.962, 5.344, 12.271], [2.011, 4.083, 19.628], [1.067, 3.431, 11.523], [2.75, 6.498, 13.225], [3.604, 0.17, 13.906], [5.678, 4.24, 19.446], [7.256, 1.858, 14.845], [6.731, 7.353, 17.39], [5.35, 8.376, 15.256], [5.621, 1.754, 19.833]]}, "run_times": ["melt and quench of 2 cells with the learned potential PET-MAD, 64 runs (160 atoms): 2,010 to 4,848 s each on 4 vCPUs (AMD EPYC, Intel Xeon).", "r²SCAN relaxation, 128 runs (160 atoms): 110 to 1,041 s each on 16 vCPUs (AMD EPYC, Intel Xeon).", "HSE06 single point, 4 runs (160 atoms): 398 to 559 s each on 16 vCPUs (AMD EPYC)."]}